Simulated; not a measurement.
{"formula": "NaPmCr2O8", "space_group": "I-4m2", "property": "effective masses", "method": {"name": "r²SCAN without spin–orbit coupling or phonons, as the bare bands' conductivity masses, averaged over each edge's carriers at 300 K", "program": "Our DFT code and BoltzTraP2 26.3.1"}, "notes": ["A carrier's mass is the harmonic mean over directions.", "The distance to the next band is the least at one k-point, among the states within 0.1 eV of the edge.", "Real 4f levels, which are left out, can lie within the gap, and then take the place of a band edge.", "The remaining notes are on the crystal's structure and ground state.", "Pm is calculated as trivalent, with its 4f electrons held in the core, so their moment and levels are left out. Its PAW file is pslibrary's, regenerated with an added f projector that was set by agreement with VASP.", "The gap in r²SCAN is usually too narrow, but the 4f levels that are left out, above all Pr's and Tb's, can really lie inside a wide gap, and make the real one narrower still."], "caution": "Some of these results are doubtful; see the notes after them.", "values": {"electron_mass_mₑ": 1.2, "electron_masses_by_direction_mₑ": {"in the ab plane": 1.2, "along c": 1.2}, "electron_density_of_states_mass_mₑ": 1.2, "effective_density_of_conduction_states_at_300_K_per_cm3": 3.3e+19, "conduction_bottom_at": "Γ", "distance_to_the_next_conduction_band_eV": 0.41, "hole_mass_mₑ": 5.2, "hole_masses_by_direction_mₑ": {"in the ab plane": 4.2, "along c": 10}, "hole_density_of_states_mass_mₑ": 6.5, "effective_density_of_valence_states_at_300_K_per_cm3": 4.2e+20, "valence_top_at": "Γ", "distance_to_the_next_valence_band_eV": 0.04}, "structure": {"cell": {"a": 7.268, "c": 6.291}, "sites": [["Na", "2a", 0, 0, 0], ["Pm", "2c", 0, 0.5, 0.25], ["Cr", "2b", 0, 0, 0.5], ["Cr", "2d", 0, 0.5, 0.75], ["O", "8i", 0.1818, 0, 0.6537], ["O", "8i", 0.3235, 0, 0.0873]], "relaxed_in": "r²SCAN", "starting_structure": "a calculated one from the Alexandria database"}, "ground_state": {"method": "r²SCAN", "program": "our DFT code", "energy_above_hull_meV_per_atom": 0, "magnetic_order_without_4f_moments": "none"}, "notes_on_the_results": {"on_the_method": {"known_error": "We have no test on bands as narrow as its holes', whose masses depend strongly on the functional, and whose real carriers often hop as small polarons."}}, "run_times": {"this_property": ["Our DFT code, r²SCAN single point with band energies, 2 runs (12 atoms, 4×4×4 k-mesh): 15 s (bands at 40 k-points) and 25 s (bands at 56 k-points) on 4 vCPUs (Intel Xeon).", "Our DFT code, r²SCAN single point with band energies, 3 runs (12 atoms, 4×4×4 k-mesh): from 17 s (bands at 320 k-points) to 21 s (bands at 202 k-points) on 16 vCPUs (Intel Xeon), summing to 57 s.", "BoltzTraP2, band interpolation and Boltzmann transport (12 atoms, 6 bands, 274 irreducible k-points): 11 s on 4 vCPUs (Intel Xeon).", "Together these used 19 vCPU-minutes."]}}